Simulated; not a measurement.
{"material": "amorphous SiO₂/largely crystalline HfO₂ with an oxide layer of 50% Ca and 50% Pb", "family": "dipole layers between amorphous silica and largely crystalline hafnia", "design": {"dopant": "Ca", "codopant": "Pb", "share": 50}, "added_cations_1e14_per_cm2": {"Ca": 3.63, "Pb": 3.63}, "method": "Learned potentials made this structure. NEP89 quenched the two films, and PET-MAD relaxed them, and then, with every mass set to 25 u, melted the middle of the stack at 5000 K, held it at 3200 K for 4.5 ps, cooled it to 1400 K in 9 ps and then to 100 K, and relaxed it. r²SCAN at 500 eV (PAW, Γ point, dipole correction) then relaxed it for up to 12 steps, towards 0.12 eV/Å. Atoms tagged 0 stayed where the potentials put them, and those tagged 2 moved as one body. The undoped stacks' and crystalline oxides' values were calculated beforehand in the DFT code, with the same PAW files. A threshold shift is the vacuum step of a blank, which is the same stack with a layer of HfO₂, less this stack's.", "check_against_measurements": "This method missed its check: for six elements, differences between mean shifts were 0.32 V off, where 0.25 was allowed and predicting no change gives 0.44. That supports a large change's direction, and not its size. The other quantities are unchecked. No measured shift was compared for Ca. No measured shift was compared for Pb.", "limits": "There is no silicon channel, gate metal or fixed charge, and the layer was put at the interface by hand. The potentials have no explicit long-range electrostatics. PET-MAD's energies favour large dipoles more than r²SCAN's do, so it probably exaggerates differences between layers. The slab's free faces can set its gap. The melt's height is fixed by an assumed volume for each oxide, which the added thickness mostly repeats.", "note": "This is one small glass. Its step scatters from glass to glass by 0.6 to 1.2 V, depending on the layer, so only the mean of many is a prediction. A state's shares are as the DFT code divides it among the atoms, and another division would give other shares.", "zero_of_the_shifts": "The blank only adds HfO₂ to HfO₂, which should shift nothing, yet its vacuum step lies 0.26 ± 0.05 V from that of the stack with no layer, for an unknown cause. So the zero of these shifts is unsure by about that much, and those from the blank were mostly more negative than the measured ones.", "threshold_shift_of_all_cells_V": {"mean": -0.841, "standard_error": 0.073, "cells": 128, "mean_from_the_stack_with_no_layer": -0.576}, "r2SCAN": {"vacuum_step_hafnia_less_silica_eV": -0.834, "slab_gap_eV": 3.324, "highest_filled_state_shares": {"O": 0.93, "Si": 0.0, "Hf": 0.05, "Pb": 0.01, "Ca": 0.02}, "lowest_empty_state_shares": {"O": 0.35, "Si": 0.01, "Hf": 0.04, "Pb": 0.59, "Ca": 0.01}, "threshold_shift_V": -0.594, "largest_force_left_eV_per_angstrom": 0.466, "dopants": {"Ca": {"effective_coordination_number": 5.15, "oxygen_bond_angstrom": 2.351, "share_of_its_oxygens_on_Si": 0.25, "share_of_its_oxygens_on_Hf": 0.85}, "Pb": {"effective_coordination_number": 3.6, "oxygen_bond_angstrom": 2.332, "share_of_its_oxygens_on_Si": 0.46, "share_of_its_oxygens_on_Hf": 0.62}}, "Si_O_Si_bridges": 44, "oxygens_on_one_Si": 8, "O_O_bonds": 0}, "structure_from_the_learned_potentials": {"cell_angstrom": [10.5, 10.5, 29.0], "elements": "O Si Si Si O O O Si O O O Si Si O Si O Si Si Si O Si O O Si O O O Si Si O O O O O Si O O Si O O Si O O O O Si O O Si O O O O Si O Si O O O Si Si O O Si O O O O O O O O O O O O O O O Hf O O O Hf O O O Hf O O Hf O Hf O O O O Hf O O O Hf O O Hf O O Hf Hf Hf O O O Hf O Hf O O O O O Hf Hf Hf Hf O O O Hf Hf O O Hf O O O Hf Hf Hf O Hf O O O Pb O O O O Pb O Pb O O Pb Ca Ca O Ca Ca", "tags": "0011110000011011100100011010011000111010011111001101010011111000110111101221211111121212122121112112222112212112212122121212211112221222112122211111111111111111", "positions_angstrom": [[3.377, 3.662, 5.844], [4.443, 4.417, 6.828], [7.248, 6.672, 8.952], [6.158, 2.357, 11.004], [8.933, 4.831, 11.725], [1.574, 6.595, 11.972], [4.053, 10.207, 8.293], [3.452, 9.07, 7.29], [10.32, 10.194, 5.658], [0.429, 7.787, 6.941], [9.6, 4.135, 7.156], [3.879, 8.975, 12.125], [5.145, 10.325, 9.497], [0.727, 4.237, 5.2], [3.296, 5.664, 14.837], [5.538, 1.337, 9.907], [1.058, 8.019, 11.372], [1.226, 7.245, 8.289], [0.24, 4.218, 8.274], [3.314, 5.143, 13.263], [5.361, 7.169, 6.772], [0.87, 9.965, 8.113], [9.397, 2.346, 5.167], [8.593, 8.633, 12.501], [0.806, 1.169, 9.986], [4.699, 8.564, 6.386], [7.265, 4.599, 16.057], [9.644, 3.925, 5.569], [10.428, 0.563, 8.788], [2.208, 9.09, 11.897], [9.084, 10.426, 9.359], [4.219, 6.012, 6.705], [7.773, 5.666, 7.8], [6.551, 6.678, 5.78], [1.405, 2.093, 11.186], [5.227, 3.652, 10.704], [9.993, 3.743, 9.586], [0.819, 9.331, 6.612], [1.937, 5.209, 15.568], [2.749, 7.837, 8.128], [1.814, 3.294, 6.047], [8.336, 7.855, 9.209], [2.077, 1.413, 12.471], [5.929, 1.893, 12.532], [8.004, 7.114, 12.562], [3.14, 6.105, 11.962], [6.019, 4.172, 6.435], [0.948, 5.666, 8.386], [7.952, 9.359, 9.702], [6.57, 9.754, 8.998], [9.992, 1.498, 7.534], [10.198, 8.53, 12.106], [1.41, 1.772, 5.637], [3.815, 3.964, 9.959], [2.364, 9.515, 6.162], [7.235, 5.285, 6.29], [4.146, 7.366, 12.09], [2.55, 3.027, 10.448], [0.805, 7.838, 9.781], [9.249, 3.439, 10.978], [7.565, 5.71, 11.891], [4.112, 3.984, 8.353], [5.928, 7.349, 8.3], [10.37, 1.303, 5.953], [6.963, 5.954, 10.388], [10.469, 2.73, 11.806], [1.483, 3.366, 7.645], [7.788, 9.381, 11.304], [4.55, 9.578, 10.782], [6.687, 4.994, 13.05], [3.414, 5.427, 10.525], [8.346, 4.826, 5.174], [5.632, 2.183, 15.374], [3.343, 5.32, 22.016], [10.342, 0.069, 22.013], [8.555, 1.418, 20.141], [6.842, 7.847, 21.825], [6.576, 4.256, 18.452], [3.455, 7.282, 14.835], [3.257, 7.813, 19.688], [5.059, 6.635, 20.148], [1.517, 1.359, 20.195], [7.351, 7.002, 17.824], [10.343, 3.846, 23.401], [1.628, 8.988, 19.862], [8.591, 2.552, 23.773], [1.566, 3.712, 19.292], [1.592, 1.182, 22.295], [6.818, 1.569, 18.009], [5.092, 7.804, 23.781], [3.343, 3.844, 23.398], [8.348, 9.857, 16.466], [5.094, 1.182, 22.295], [9.831, 9.235, 18.535], [1.616, 6.464, 20.108], [10.017, 4.313, 16.96], [3.341, 2.593, 21.812], [8.532, 0.292, 18.223], [5.189, 1.688, 20.094], [1.596, 4.992, 23.832], [3.342, 0.066, 22.009], [8.592, 6.438, 22.312], [1.592, 2.552, 23.766], [8.818, 3.965, 19.466], [9.614, 8.211, 16.622], [8.593, 10.249, 23.829], [10.343, 5.322, 22.02], [6.725, 7.723, 19.61], [10.342, 9.102, 23.408], [3.15, 8.852, 15.971], [2.954, 7.809, 17.691], [5.093, 2.551, 23.767], [10.335, 2.597, 21.814], [8.429, 5.215, 17.786], [5.093, 4.991, 23.831], [0.005, 7.733, 19.759], [10.334, 7.849, 21.826], [8.59, 7.806, 23.787], [10.168, 6.714, 18.009], [6.841, 2.595, 21.813], [3.404, 0.895, 18.317], [8.592, 1.185, 22.298], [7.026, 2.775, 19.709], [5.095, 6.434, 22.309], [6.844, 3.844, 23.4], [7.105, 9.64, 19.088], [4.778, 9.118, 19.603], [3.976, 3.563, 18.065], [5.243, 0.102, 18.42], [3.343, 9.1, 23.404], [6.845, 5.32, 22.017], [1.594, 10.247, 23.826], [10.423, 2.684, 19.64], [5.092, 10.247, 23.827], [1.59, 7.806, 23.779], [8.594, 4.993, 23.833], [5.48, 3.667, 16.772], [3.207, 2.471, 19.562], [6.843, 9.1, 23.407], [10.179, 1.479, 18.061], [1.593, 6.435, 22.309], [6.844, 0.067, 22.013], [3.34, 7.845, 21.824], [8.56, 6.924, 20.215], [0.753, 0.095, 14.043], [9.042, 6.662, 15.509], [0.899, 8.817, 16.055], [8.331, 9.37, 13.864], [4.454, 9.692, 13.442], [10.309, 4.812, 14.865], [2.566, 0.181, 15.24], [6.745, 6.546, 15.02], [4.585, 5.024, 15.598], [4.956, 9.667, 16.616], [7.318, 2.967, 14.02], [6.553, 10.145, 14.991], [1.588, 5.343, 17.812], [7.805, 2.66, 10.822], [3.952, 1.421, 13.786], [1.362, 10.468, 18.267]]}, "structure_after_r2SCAN": {"cell_angstrom": [10.5, 10.5, 29.0], "elements": "O Si Si Si O O O Si O O O Si Si O Si O Si Si Si O Si O O Si O O O Si Si O O O O O Si O O Si O O Si O O O O Si O O Si O O O O Si O Si O O O Si Si O O Si O O O O O O O O O O O O O O O Hf O O O Hf O O O Hf O O Hf O Hf O O O O Hf O O O Hf O O Hf O O Hf Hf Hf O O O Hf O Hf O O O O O Hf Hf Hf Hf O O O Hf Hf O O Hf O O O Hf Hf Hf O Hf O O O Pb O O O O Pb O Pb O O Pb Ca Ca O Ca Ca", "tags": "0011110000011011100100011010011000111010011111001101010011111000110111101221211111121212122121112112222112212112212122121212211112221222112122211111111111111111", "positions_angstrom": [[3.377, 3.662, 5.844], [4.443, 4.417, 6.828], [7.239, 6.668, 8.944], [6.131, 2.319, 11.036], [8.894, 4.858, 11.731], [1.609, 6.681, 11.8], [4.053, 10.207, 8.293], [3.452, 9.07, 7.29], [10.32, 10.194, 5.658], [0.429, 7.787, 6.941], [9.6, 4.135, 7.156], [3.746, 9.126, 11.991], [5.18, 10.412, 9.449], [0.727, 4.237, 5.2], [3.034, 6.104, 14.602], [5.64, 1.428, 9.759], [1.034, 8.084, 11.244], [1.226, 7.245, 8.289], [0.24, 4.218, 8.274], [3.331, 5.334, 13.158], [5.361, 7.169, 6.772], [0.87, 9.965, 8.113], [9.397, 2.346, 5.167], [8.637, 8.604, 12.413], [0.8, 1.23, 9.939], [4.699, 8.564, 6.386], [7.135, 5.073, 15.857], [9.644, 3.925, 5.569], [10.428, 0.563, 8.788], [2.161, 9.217, 11.567], [9.1, 10.406, 9.37], [4.219, 6.012, 6.705], [7.773, 5.666, 7.8], [6.551, 6.678, 5.78], [1.36, 2.196, 11.109], [5.078, 3.559, 10.85], [9.938, 3.778, 9.57], [0.819, 9.331, 6.612], [1.745, 5.469, 15.325], [2.749, 7.837, 8.128], [1.814, 3.294, 6.047], [8.301, 7.853, 9.281], [2.041, 1.504, 12.366], [5.953, 1.698, 12.524], [7.989, 7.14, 12.385], [3.183, 6.244, 11.825], [6.019, 4.172, 6.435], [0.948, 5.666, 8.386], [7.937, 9.377, 9.72], [6.571, 9.749, 8.977], [9.992, 1.498, 7.534], [10.207, 8.576, 12.021], [1.41, 1.772, 5.637], [3.797, 4.006, 9.952], [2.364, 9.515, 6.162], [7.235, 5.285, 6.29], [4.154, 7.547, 11.898], [2.438, 3.188, 10.378], [0.682, 7.872, 9.69], [9.195, 3.479, 10.963], [7.508, 5.713, 11.819], [4.112, 3.984, 8.353], [5.928, 7.349, 8.3], [10.37, 1.303, 5.953], [6.913, 5.879, 10.316], [10.428, 2.776, 11.765], [1.483, 3.366, 7.645], [7.777, 9.471, 11.334], [4.628, 9.834, 10.837], [6.541, 5.095, 12.932], [3.509, 5.52, 10.428], [8.346, 4.826, 5.174], [5.133, 3.034, 15.09], [3.057, 5.936, 21.416], [10.056, 0.685, 21.413], [8.325, 2.034, 19.517], [6.556, 8.464, 21.226], [6.268, 5.039, 18.217], [2.833, 7.684, 14.306], [3.02, 8.519, 19.106], [4.764, 7.315, 19.551], [1.193, 1.978, 19.546], [7.028, 7.664, 17.222], [10.057, 4.462, 22.802], [1.391, 9.694, 19.162], [8.305, 3.169, 23.173], [1.338, 4.401, 19.032], [1.306, 1.799, 21.696], [6.533, 2.314, 17.427], [4.805, 8.421, 23.181], [3.057, 4.461, 22.798], [8.048, 10.587, 15.842], [4.808, 1.798, 21.696], [9.558, 9.905, 17.866], [1.358, 7.195, 19.546], [9.884, 4.816, 17.16], [3.055, 3.21, 21.212], [8.285, 0.971, 17.604], [4.915, 2.28, 19.535], [1.31, 5.609, 23.232], [3.056, 0.683, 21.41], [8.306, 7.054, 21.713], [1.306, 3.168, 23.166], [8.475, 4.617, 19.254], [9.293, 8.798, 15.972], [8.307, 10.865, 23.23], [10.057, 5.938, 21.42], [6.397, 8.43, 19.021], [10.055, 9.718, 22.808], [3.007, 9.369, 15.369], [2.815, 8.369, 17.098], [4.806, 3.167, 23.168], [10.049, 3.214, 21.215], [8.25, 5.979, 17.684], [4.807, 5.608, 23.231], [-0.228, 8.484, 19.162], [10.047, 8.465, 21.227], [8.304, 8.422, 23.188], [9.971, 7.401, 17.502], [6.555, 3.212, 21.213], [3.189, 1.596, 17.705], [8.306, 1.802, 21.698], [6.762, 3.394, 19.207], [4.808, 7.05, 21.709], [6.558, 4.461, 22.801], [6.856, 10.318, 18.479], [4.545, 9.801, 18.987], [3.605, 4.361, 17.717], [5.007, 0.795, 17.774], [3.056, 9.717, 22.805], [6.558, 5.937, 21.418], [1.308, 10.864, 23.227], [10.139, 3.416, 18.949], [4.805, 10.864, 23.228], [1.304, 8.422, 23.18], [8.308, 5.61, 23.234], [5.184, 4.418, 16.559], [2.904, 3.073, 19.08], [6.556, 9.716, 22.807], [9.927, 2.132, 17.364], [1.306, 7.051, 21.71], [6.557, 0.684, 21.413], [3.054, 8.462, 21.224], [8.243, 7.434, 19.526], [0.398, 0.712, 13.953], [8.96, 6.921, 15.237], [0.583, 9.334, 15.421], [8.389, 9.243, 13.845], [4.099, 9.844, 13.405], [10.058, 4.959, 14.913], [2.243, 0.757, 15.126], [6.626, 6.99, 14.832], [4.401, 5.939, 15.515], [4.784, 10.286, 16.002], [7.121, 3.309, 14.163], [6.417, 10.414, 14.25], [1.508, 5.973, 17.533], [7.748, 2.716, 10.839], [3.783, 1.794, 13.727], [1.148, 11.164, 17.522]]}, "run_times": ["melt and quench of 2 cells with the learned potential PET-MAD, 64 runs (160 atoms): 2,418 to 5,605 s each on 4 vCPUs (AMD EPYC, Intel Xeon).", "r²SCAN relaxation, 128 runs (160 atoms): 101 to 1,026 s each on 16 vCPUs (AMD EPYC, Intel Xeon).", "HSE06 single point, 4 runs (160 atoms): 413 to 654 s each on 16 vCPUs (AMD EPYC)."]}